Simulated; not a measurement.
{"formula": "Ba3SbN", "space_group": "P6_3/mmc", "property": "Seebeck coefficient against doping and temperature", "of": {"carriers": "holes"}, "method": {"name": "Boltzmann equation at a constant relaxation time, on HSE06's bands with spin–orbit coupling, as our own script fitted them to its levels and r²SCAN's", "program": "The DFT code and BoltzTraP2 26.3.1", "known_error": "In our tests on 16 doped crystals with gaps under 1 eV in r²SCAN, it missed 66 measured coefficients by 20 μV/K in the median, and nine in ten by under 70."}, "notes": ["BoltzTraP2 interpolated the bands from 42 k-points that symmetry leaves distinct, and misses further points near the edges by about 1 meV.", "Each mass is that of one parabolic band with as many holes and the same conductivity or Seebeck coefficient.", "The values without an axis are for grains of all orientations side by side.", "While one sign of carrier conducts, the coefficient depends on how the relaxation time changes with energy, and not on its length. The second set of values has scattering in proportion to the density of states, which in doped crystals missed measurements by more, nearly always falling short, and sometimes had the wrong sign.", "Doping only moves the Fermi level in the static crystal's bands, which is crude at 10²¹ per cm³. Phonon drag and polarons are left out, and whether the crystal can be so doped or so heated isn't calculated.", "The remaining notes are on the crystal's structure and ground state.", "Without spin–orbit coupling, a narrow gap in r²SCAN+rVV10 of a compound of Sb, Te, Hg or Tl can be too wide as well as too narrow."], "caution": "Some of these results are doubtful; see the notes after them.", "values": {"net_doping_per_cm3": [1e+18, 1e+19, 1e+20, 1e+21], "seebeck_coefficient_microvolt_per_K": {"300 K": [337, 166, 68, 35], "600 K": [466, 277, 130, 68], "900 K": [552, 358, 190, 96]}, "seebeck_coefficient_with_scattering_by_density_of_states_microvolt_per_K": {"300 K": [262, 90, 19, -32], "600 K": [367, 178, 45, -37], "900 K": [441, 247, 83, -26]}, "seebeck_coefficient_by_axis_microvolt_per_K": {"a": {"300 K": [348, 181, 74, 34], "600 K": [483, 294, 138, 65], "900 K": [565, 371, 198, 93]}, "c": {"300 K": [325, 148, 57, 37], "600 K": [440, 251, 112, 77], "900 K": [527, 334, 172, 102]}}, "conductivity_over_relaxation_time_1e18_per_ohm_m_s": {"300 K": [0.093, 0.85, 6.3, 29], "600 K": [0.073, 0.7, 5.6, 27], "900 K": [0.056, 0.55, 4.6, 25]}, "conductivity_over_relaxation_time_by_axis_1e18_per_ohm_m_s": {"a": {"300 K": [0.074, 0.7, 6.4, 33], "600 K": [0.065, 0.64, 5.7, 30], "900 K": [0.054, 0.53, 4.8, 27]}, "c": {"300 K": [0.13, 1.1, 6.1, 21], "600 K": [0.087, 0.81, 5.4, 22], "900 K": [0.059, 0.57, 4.4, 21]}}, "undoped_seebeck_coefficient_microvolt_per_K": {"900 K": 50}, "undoped_seebeck_coefficient_with_scattering_by_density_of_states_microvolt_per_K": {"900 K": 402}, "undoped_seebeck_coefficient_by_axis_microvolt_per_K": {"a": {"900 K": -70}, "c": {"900 K": 388}}, "undoped_conductivity_over_relaxation_time_1e18_per_ohm_m_s": {"900 K": 0.0014}, "undoped_conductivity_over_relaxation_time_by_axis_1e18_per_ohm_m_s": {"a": {"900 K": 0.0016}, "c": {"900 K": 0.0011}}, "undoped_carriers_of_each_sign_per_cm3": {"900 K": 1.4e+16}, "fermi_level_below_the_valence_band_top_eV": {"300 K": [-0.03, 0.04, 0.18, 0.46], "600 K": [-0.14, -0.01, 0.15, 0.42], "900 K": [-0.28, -0.1, 0.1, 0.38]}, "conductivity_mass_in_electron_masses": {"300 K": [0.3, 0.33, 0.45, 0.97], "600 K": [0.39, 0.4, 0.5, 1.0], "900 K": [0.51, 0.52, 0.61, 1.1]}, "seebeck_mass_in_electron_masses": {"300 K": [0.3, 0.33, 0.5, 1.2], "600 K": [0.4, 0.42, 0.54, 1.2], "900 K": [0.53, 0.54, 0.63, 1.1]}, "highest_power_factor_over_relaxation_time_1e10_W_per_m_K2_s": {"300 K": 3.5, "600 K": 13, "900 K": 23}, "doping_at_that_power_factor_per_cm3": {"300 K": 1e+21, "600 K": 1e+21, "900 K": 1e+21}, "seebeck_coefficient_at_that_power_factor_microvolt_per_K": {"300 K": 35, "600 K": 68, "900 K": 96}, "with_a_coefficient_of_at_least_100_microvolt_per_K": {"highest_power_factor_over_relaxation_time_1e10_W_per_m_K2_s": {"300 K": 3.0, "600 K": 9.5, "900 K": 22}, "doping_at_that_power_factor_per_cm3": {"300 K": 4e+19, "600 K": 1e+20, "900 K": 8e+20}, "seebeck_coefficient_at_that_power_factor_microvolt_per_K": {"300 K": 100, "600 K": 113, "900 K": 100}}, "gap_of_these_bands_eV": 1.3}, "structure": {"cell": {"a": 7.529, "c": 6.627}, "sites": [["Ba", "6h", 0.8396, 0.6792, 0.25], ["Sb", "2c", "1/3", "2/3", 0.25], ["N", "2a", 0, 0, 0]], "relaxed_in": "r²SCAN+rVV10", "starting_structure": "a calculated one from the Materials Project"}, "ground_state": {"method": "r²SCAN+rVV10", "program": "dft", "energy_above_hull_meV_per_atom": 0, "magnetic_order": "none"}, "notes_on_the_results": {"notes": ["The bands are r²SCAN's, corrected by a fit to HSE06's own levels at 36 k-points. Near the edges the fit misses a point that is left out of it by about 3 meV, on average.", "The bands have a gap of 1.30 eV, against a gap of 0.98 eV in r²SCAN with spin–orbit coupling.", "Within 0.3 eV of their top, the valence bands have maxima at Γ (one valley) and at Γ (one valley, 0.10 eV lower).", "The undoped values hang on the gap, and the coefficient above all on the assumption that electrons and holes have the same relaxation time. At 900 K they hold only for a perfect crystal, since a real one's defects can outnumber so few carriers. At 300 and 600 K the gap is too wide for the sums to give them.", "The highest power factor is sought among the dopings of 10¹⁷ to 10²¹ per cm³ that give the coefficient the carriers' own sign, and leave the Fermi level within 0.5 eV of the gap. At 300, 600 and 900 K it is still rising at one of those limits. At 300, 600 and 900 K its coefficient is under 100 μV/K in size, so the carriers' own conduction of heat would leave a poor thermoelectric.", "The remaining notes are on the crystal's structure and ground state.", "Learned potentials relaxed some other structures of this formula and put them higher, and DFT didn't calculate them, so one may still be lower."]}, "run_times": {"this_property": ["r²SCAN single point, 2 runs (10 atoms): 8 s (36 k-points) and 11 s (150 k-points) on 4 vCPUs.", "r²SCAN single point with band energies, 2 runs (10 atoms, 36 k-points): 10 s (bands at 3 k-points) and 16 s (bands at 40 k-points) on 4 vCPUs (AMD EPYC).", "r²SCAN+SOC single point with band energies, 3 runs (10 atoms, 36 k-points): from 12 s (bands at 20 k-points) to 20 s (bands at 29 k-points) on 16 vCPUs (AMD EPYC), summing to 45 s.", "r²SCAN+SOC single point with band energies (10 atoms, 36 k-points, bands at 6 k-points): 23 s on 4 vCPUs (AMD EPYC).", "Gaussian-process model of a hybrid's correction to the bands, 3 runs: 1 s each on 4 vCPUs (Intel Xeon), summing to 3 s.", "HSE06+SOC single point with band energies, 2 runs (10 atoms, 3×3×3 k-mesh, light settings): 2.7 min (bands at 12 k-points) and 3.5 min (bands at 18 k-points) on 16 vCPUs (AMD EPYC).", "BoltzTraP2, band interpolation and Boltzmann transport (10 atoms, 13 bands, 42 irreducible k-points): 3 s on 4 vCPUs (Intel Xeon).", "BoltzTraP2, band interpolation and search for valleys (10 atoms, 13 bands, 42 irreducible k-points): 2 s on 4 vCPUs (Intel Xeon).", "Together these used 2.0 vCPU-hours."]}}